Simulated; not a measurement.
{"formula": "TaON", "space_group": "I4_1md", "property": "Pockels effect", "method": {"name": "r²SCAN perturbation theory for χ⁽²⁾, the Raman tensors, the Born charges and the vibrations at Γ, in a clamped cell at 0 K and at low optical frequency", "program": "The DFT code, with our own scripts for combining those by Veithen, Gonze and Ghosez's formula", "known_error": "In our tests on ten bulk crystals with gaps over 1.5 eV in r²SCAN, a main entry was typically 16% from the measured one and 0.6 to 1.3 times it, but three or four times off against films of AlN and GaN, and other entries were rougher."}, "notes": ["r is in Voigt's notation, with x, y and z along a, b and c. Symmetry gives the entries that aren't listed, and all change sign in the inverted crystal.", "Each largest value is over all polarisations of the light and directions of the field. The field's sense, which isn't given, is the one that makes r positive, and its parts' signs follow that.", "A field E changes the refractive index n by −n³rE/2.", "The values leave out spin–orbit coupling.", "The remaining notes are on the crystal's structure and ground state.", "The gap in r²SCAN is typically 20 to 30% too narrow, by our tests."], "values": {"largest_r_pm_per_V": 8.82, "largest_n3r_pm_per_V": 153, "largest_n3r_over_the_permittivity_along_the_field_pm_per_V": 5.25, "of_the_largest_r": {"light_polarised": "at θ = 55° from z, at any φ", "field": "at θ = 47° from z and at the light's φ", "electrons_part_pm_per_V": 2.54, "ions_part_pm_per_V": 6.28, "clamped_permittivity_along_the_field": 30.8, "vibrations_that_give_most": [{"frequency_cm-1": 237, "part_pm_per_V": 2.43, "kinetic_energy": "87% on O and 10% on Ta"}, {"frequency_cm-1": 99, "part_pm_per_V": -2.1, "kinetic_energy": "98% on Ta"}, {"frequency_cm-1": 512, "part_pm_per_V": 1.87, "kinetic_energy": "51% on O and 46% on N"}]}, "of_the_largest_n3r_over_the_permittivity": {"light_polarised": "at θ = 69° from z, at any φ", "field": "at θ = 22° from z and at the light's φ", "refractive_index": 2.599, "r_pm_per_V": 8.32, "electrons_part_pm_per_V": 2.42, "ions_part_pm_per_V": 5.9, "clamped_permittivity_along_the_field": 27.8, "vibrations_that_give_most": [{"frequency_cm-1": 237, "part_pm_per_V": 3.37, "kinetic_energy": "87% on O and 10% on Ta"}, {"frequency_cm-1": 707, "part_pm_per_V": 1.42, "kinetic_energy": "91% on N"}]}, "r_pm_per_V": {"r13": -7.81, "r51": -6.85, "r33": -2.41}, "electrons_parts_pm_per_V": {"r13": -2.41, "r51": -2.52, "r33": 1.3}, "ions_parts_pm_per_V": {"r13": -5.4, "r51": -4.32, "r33": -3.71}, "refractive_indices_for_light_polarised": {"across c": 2.607, "along c": 2.548}}, "structure": {"cell": {"a": 3.907, "c": 10.279}, "sites": [["Ta", "4a", 0, 0, 0], ["O", "4a", 0, 0, 0.2279], ["N", "4a", 0, 0, 0.8112]], "relaxed_in": "r²SCAN", "starting_structure": "a calculated one from the Alexandria database"}, "ground_state": {"method": "r²SCAN", "program": "dft", "energy_above_hull_meV_per_atom": 74, "magnetic_order": "none"}, "notes_on_the_results": {"notes": ["The electrons' response keeps r²SCAN's own gap, which is about 1.9 eV on its k-mesh, though a mesh can miss the band edges. The cell is clamped, as above its acoustic resonances, so the part that a piezoelectric strain adds is left out.", "The product n³r is largest for about the same light and field as r.", "The remaining notes are on the crystal's structure and ground state.", "The crystal lies 74 meV per atom above another structure of this formula, a measured one (COD 1525454) in space group P2_1/c."]}, "run_times": {"this_property": ["r²SCAN DFPT Raman tensors and χ⁽²⁾ with their ground state (6 atoms, 6×6×6 k-mesh, 9×9×9 k-mesh for the density and further k-points of its own for the field's response): 59 s on 16 vCPUs (Intel Xeon).", "r²SCAN DFPT Γ-point phonons, permittivity and Born charges with their ground state (6 atoms, 200 k-points, further k-points of its own for the field's response): 45 s on 4 vCPUs (Intel Xeon).", "Together these used 19 vCPU-minutes."]}}